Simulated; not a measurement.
{"material": "amorphous SiO₂", "defect": "interstitial F", "method": "These results are calculated by density functional theory, in the hybrid HSE06 unless a key names another functional. The film is modelled by 6 periodic cells, with no surface, which were chosen from 12 for a low energy, a wide gap and few dangling bonds. First the learned potential PET-MAD-S 1.6 quenched them from the melt at about 80 K/ps, with springs to keep hot anions from pairing. r²SCAN then aged each by keeping whichever of over 100 local disturbances lowered it, and r²SCAN+rVV10 relaxed it to zero stress. Plain r²SCAN then relaxed its atoms once more. Each site is a random hollow of a cell. The film only relaxes about the defect, and isn't melted or annealed with it, so an impurity that was there during growth may be bonded otherwise. The search can move the defect by a bond or more, and to another place at each charge. Our plane-wave PAW DFT code relaxed each charge at fixed volume and spin, first in r²SCAN (500 eV) from distorted starts and from the neighbouring charges' structures, and then in HSE06 (450 eV) from the best of those, at the k-point (¼, ¼, ¼), with Γ too for the band edges. Spin–orbit coupling and zero-point motion are left out. Charged cells have Kumagai and Oba's correction, and vertical levels that of Gake et al., both in our own code, with the film's dielectric constants from perturbation theory in r²SCAN, at Γ in one to three of its cells.", "known_error": "In our tests, mostly on vacancies, H and main-group guests in oxides and nitrides, a site's thermodynamic level in HSE06 moved by 0.05 eV in VASP at the same structures (root mean square), by 0.2 in a cell four times as large, and by 0.2 with 60% more starts, which moved a mean of six sites by 0.1. Most hardly moved, and a few by 1 eV or more. Those starts moved HSE06's vertical levels by 0.4 eV, and formation energies in both HSE06 and r²SCAN by 0.2, apart from two sites in Si₃N₄. Where we compared them, HSE06's gaps of such cells lay from about 1.5 eV under measured ones (SiO₂ and AlN) to about 1 over (Nb₂O₅), so whether a level near an edge is in a real film's gap isn't settled.", "check_against_measurements": "In HSE06, eleven vertical levels in amorphous oxides were 0.9 eV from measured absorption, photoemission and detrapping energies (root mean square), which misses our bar of 0.6, though an absorption also has the attraction that these leave out. The error in a change was 1.2 eV, against 2.1 for predicting none. HSE06's thermodynamic levels in two silicate glasses failed against redox potentials in melts: under 80% of pairs were in order, and changes were worse than predicting none. A melt compensates each charge and these cells don't, and the errors follow the defect's charge, by about 1 eV for each unit.", "warnings": ["Some of these results are doubtful; see the notes after them."], "definitions": "A level is the Fermi level at which two relaxed charges are equal in energy, whatever barrier lies between them. A vertical level keeps the atoms of its first charge, and has no attraction between electron and hole. Each method's edges are its own highest filled and lowest empty levels of the same cell with nothing added. They can be tail states, and they and the film's own traps can lie on the miscoordinated atoms that a fast quench leaves. U is the level at which a charge gains an electron less that at which it loses one. It is given only at sites where every carrier is on or beside the defect, so its mean needn't be the difference of the mean levels. A carrier counts as spread if under about half of it lies in a sphere of 15 atoms' volume. So small a cell can't hold a shallow, hydrogen-like state. A state with no unpaired electron is spin-restricted. Each method has its own state of each charge, which is the lowest that it found, except that one with a spread carrier has to be 0.7 eV lower to count, and one with a carrier trapped elsewhere 0.5 eV. Charges that weren't tried can be lower, as the film itself can trap further carriers. A bond is any contact within 0.45 Å of the covalent radii's sum that no third atom bridges at over 80°. Formation energies have the Fermi level at the method's own valence edge, and exchange atoms with F₂ molecules. They leave out what the glass itself gained, where undoing the defect shows a gain. An atom's spin or share is that in its Voronoi cell.", "charges_tried": ["0", "−1"], "site": "6 of 6", "place_angstrom": [6.99, 10.3, 10.19], "the_host_cells_atoms_by_number_of_bonds_in_r2scan": {"O": {"2": 72}, "Si": {"4": 36}}, "structure_before_relaxing_made_from_the_r2scan_host": {"lattice_angstrom": [[11.895, -0.315, -0.535], [-0.315, 11.763, -0.245], [-0.535, -0.245, 11.568]], "positions_angstrom": {"O1": [7.01, 2.31, 7.44], "O2": [3.79, 7.68, 5.48], "O3": [6.27, 6.72, 5.61], "O4": [5.13, 6.77, 0.76], "O5": [3.93, 9.84, 2.13], "O6": [6.2, 2.15, 0.77], "O7": [4.77, 0.91, 2.58], "O8": [8.99, 0.63, 6.83], "O9": [10.83, 5.07, 5.82], "O10": [11.4, 1.51, 8.77], "O11": [4.18, 3.23, 3.4], "O12": [0.66, 2.2, 5.0], "O13": [10.05, 10.08, 6.47], "O14": [0.04, 6.63, 8.41], "O15": [2.13, 10.5, 0.28], "O16": [8.41, 5.44, 6.81], "O17": [2.08, 1.24, 6.97], "O18": [3.14, 10.77, 6.29], "O19": [2.69, 3.73, 0.5], "O20": [10.22, 3.77, 8.01], "O21": [8.09, 3.7, -0.16], "O22": [11.34, 9.87, 0.41], "O23": [8.19, 1.07, -0.55], "O24": [7.39, 6.51, 1.95], "O25": [7.14, 1.1, 5.07], "O26": [2.71, 5.65, 10.67], "O27": [1.07, 5.8, 0.58], "O28": [11.13, 7.71, 5.82], "O29": [10.66, 0.18, 4.89], "O30": [2.34, 1.82, 2.39], "O31": [4.39, 5.68, 4.0], "O32": [10.57, 6.44, 10.13], "O33": [2.72, 7.92, 7.86], "O34": [10.15, 0.17, 10.63], "O35": [3.76, 1.35, 0.21], "O36": [8.92, 3.07, 5.81], "O37": [5.31, 3.92, 5.64], "O38": [3.78, 5.61, 7.1], "O39": [8.96, 4.37, 2.26], "O40": [5.44, 11.28, 0.52], "O41": [9.53, -0.34, 1.28], "O42": [0.64, 4.11, 9.96], "O43": [2.88, 8.02, 0.55], "O44": [6.59, 4.36, 3.34], "O45": [10.07, 8.13, 8.19], "O46": [5.7, 10.63, 5.77], "O47": [10.46, 4.79, 0.2], "O48": [4.04, 7.93, 10.1], "O49": [5.84, 2.22, 9.77], "O50": [2.49, 10.02, 9.41], "O51": [0.55, 3.34, 7.46], "O52": [8.44, 6.0, 4.28], "O53": [2.68, 3.6, 5.96], "O54": [6.37, 9.0, 1.28], "O55": [4.45, 3.1, 7.88], "O56": [3.46, 1.0, 4.77], "O57": [0.42, 8.62, 10.13], "O58": [10.0, 2.28, 0.91], "O59": [5.52, 7.82, 3.32], "O60": [1.1, 1.72, 0.12], "O61": [11.25, 7.17, 1.14], "O62": [8.12, 10.59, 4.76], "O63": [6.15, 10.86, 3.13], "O64": [8.51, 7.96, 6.07], "O65": [1.36, 9.08, 2.39], "O66": [5.13, 0.51, 7.88], "O67": [4.7, 9.65, 8.07], "O68": [0.16, 11.23, 9.79], "O69": [-0.16, 0.5, 3.05], "O70": [0.94, 11.39, 4.85], "O71": [10.65, 9.41, 2.6], "O72": [1.41, 6.48, 6.14], "Si73": [6.69, 2.12, 11.11], "Si74": [2.58, 0.16, 5.86], "Si75": [11.22, 7.31, 8.96], "Si76": [-0.22, 8.99, 2.05], "Si77": [2.59, 9.38, 1.37], "Si78": [11.45, 6.03, 0.0], "Si79": [4.05, 4.07, 6.67], "Si80": [5.48, 10.26, 1.8], "Si81": [9.93, 8.48, 6.62], "Si82": [5.12, 0.99, 1.01], "Si83": [1.14, 10.05, 10.3], "Si84": [6.65, 11.24, 4.6], "Si85": [9.39, 3.79, 0.82], "Si86": [8.01, 1.81, 6.27], "Si87": [10.57, 10.74, 1.59], "Si88": [7.88, 6.53, 5.71], "Si89": [9.61, 0.86, 0.18], "Si90": [4.62, 10.83, 6.95], "Si91": [1.51, 4.69, 11.2], "Si92": [9.32, 11.23, 5.64], "Si93": [5.01, 7.03, 4.63], "Si94": [6.11, 7.49, 1.82], "Si95": [2.91, 6.91, 6.63], "Si96": [7.85, 5.31, 2.94], "Si97": [2.47, 2.16, 0.8], "Si98": [-0.25, 3.35, 8.85], "Si99": [0.13, 0.71, 4.62], "Si100": [1.46, 2.62, 6.36], "Si101": [9.59, 4.33, 6.61], "Si102": [5.17, 4.27, 4.07], "Si103": [5.61, 2.02, 8.21], "Si104": [-0.3, 0.79, 10.53], "Si105": [3.52, 8.88, 8.88], "Si106": [3.64, 1.73, 3.36], "Si107": [3.45, 6.96, 11.27], "Si108": [-0.07, 6.61, 6.78], "F109": [6.99, 10.3, 10.19]}}, "gap_in_hse06_ev": 7.48, "gap_in_r2scan_ev": 6.37, "levels": [{"charges": "0/−1", "above_valence_edge_in_hse06_ev": 2.07, "below_conduction_edge_in_hse06_ev": 5.41, "above_valence_edge_in_r2scan_ev": 1.29, "notes_on_hse06": ["Here the spin changes on the atoms beside the F, and hardly on the F itself."]}], "vertical_levels": [{"from_charge": "0", "to_charge": "−1", "above_valence_edge_in_hse06_ev": 4.41, "below_conduction_edge_in_hse06_ev": 3.07}], "states_in_hse06": [{"charge": "0", "unpaired_electrons": 1, "carriers": "on or beside the defect", "lowest_of_the_charges_tried_at_fermi_levels": "below 2.07 eV", "formation_energy_in_hse06_ev": -0.06, "formation_energy_in_r2scan_ev": -0.37, "bonds_of_the_added_F": "Si at 1.59 Å", "atoms_with_most_spin": [{"atom": "O40", "spin": 0.72, "from_the_added_atom_angstrom": 2.4, "bonds": "Si at 1.66, Si at 1.90 Å"}, {"atom": "O7", "spin": 0.24, "from_the_added_atom_angstrom": 3.0, "bonds": "Si at 1.64, Si at 1.68 Å"}], "other_minima": [{"uncorrected_energy_over_this_in_hse06_ev": -0.45, "unpaired_electrons": 1, "carriers": "some trapped elsewhere in the film"}], "unpaired_electrons_tried_in_either_method": [1], "starts": {"HSE06": 2, "r²SCAN": 24}, "largest_force_ev_per_angstrom": 0.019, "relaxed_positions_of_atoms_that_moved_over_0.15_angstrom": {"O2": [3.72, 7.5, 5.32], "O4": [5.27, 6.8, 0.61], "O6": [5.88, 2.13, 0.61], "O7": [4.39, 0.55, 2.13], "O11": [4.73, 2.85, 3.28], "O17": [2.24, 1.19, 6.88], "O18": [3.37, 10.8, 6.24], "O19": [2.49, 3.9, 0.56], "O21": [7.98, 3.69, 0.17], "O23": [8.09, 1.09, -0.33], "O27": [0.96, 5.96, 0.33], "O29": [10.79, 0.09, 4.86], "O30": [2.39, 2.07, 2.46], "O31": [4.44, 5.41, 3.93], "O32": [10.3, 6.45, 10.09], "O35": [3.43, 1.52, 0.06], "O39": [9.17, 4.48, 2.37], "O40": [5.78, 11.44, 1.11], "O43": [2.92, 7.89, 0.63], "O44": [6.81, 4.37, 3.45], "O46": [6.0, 10.71, 6.18], "O49": [6.07, 2.44, 9.77], "O50": [2.25, 9.92, 9.31], "O51": [0.54, 3.16, 7.41], "O52": [8.52, 6.15, 4.3], "O54": [6.41, 9.03, 1.48], "O56": [3.59, 0.89, 4.62], "O57": [0.22, 8.63, 10.28], "O59": [5.44, 7.62, 3.25], "O60": [0.86, 1.87, 0.32], "O63": [5.83, 10.68, 3.59], "O66": [5.13, 0.61, 8.05], "O67": [4.66, 9.75, 8.25], "O68": [0.1, 11.29, 10.01], "O69": [-0.05, 0.4, 3.03], "O70": [1.09, 11.31, 4.82], "Si73": [6.6, 2.16, 11.23], "Si74": [2.74, 0.11, 5.77], "Si75": [11.07, 7.34, 9.0], "Si78": [11.3, 6.03, -0.09], "Si80": [5.44, 10.17, 2.13], "Si82": [4.86, 0.87, 0.54], "Si84": [6.68, 11.23, 4.81], "Si90": [4.72, 10.91, 7.14], "Si93": [4.96, 6.82, 4.55], "Si96": [7.99, 5.37, 3.0], "Si97": [2.29, 2.33, 0.85], "Si99": [0.26, 0.62, 4.6], "Si102": [5.35, 4.08, 4.06], "Si104": [-0.4, 0.85, 10.67], "Si106": [3.75, 1.6, 3.2], "F109": [4.23, 11.49, 10.56]}}, {"charge": "−1", "unpaired_electrons": 0, "lowest_of_the_charges_tried_at_fermi_levels": "above 2.07 eV", "formation_energy_in_hse06_ev": 2.01, "formation_energy_in_r2scan_ev": 0.93, "correction_included_in_hse06_ev": 0.37, "bonds_of_the_added_F": "Si at 1.66 Å", "unpaired_electrons_tried_in_either_method": [0], "starts": {"HSE06": 1, "r²SCAN": 16}, "largest_force_ev_per_angstrom": 0.017, "relaxed_positions_of_atoms_that_moved_over_0.15_angstrom": {"O2": [3.76, 7.54, 5.4], "O5": [3.92, 9.68, 2.23], "O6": [5.94, 2.06, 0.66], "O7": [4.51, 0.61, 2.17], "O11": [4.62, 2.93, 3.31], "O17": [2.21, 1.21, 6.87], "O21": [7.97, 3.66, 0.13], "O23": [8.13, 1.09, -0.41], "O27": [0.99, 5.84, 0.43], "O30": [2.36, 2.04, 2.47], "O31": [4.41, 5.47, 3.98], "O35": [3.4, 1.34, 0.11], "O39": [9.12, 4.44, 2.36], "O40": [5.41, 11.06, 0.47], "O44": [6.76, 4.39, 3.46], "O46": [5.85, 10.64, 5.88], "O49": [6.09, 2.44, 9.72], "O51": [0.55, 3.2, 7.42], "O54": [6.42, 9.01, 1.47], "O56": [3.58, 0.91, 4.62], "O57": [0.29, 8.67, 10.22], "O59": [5.51, 7.64, 3.32], "O60": [0.86, 1.89, 0.31], "O63": [6.02, 10.92, 3.21], "O68": [0.16, 11.3, 9.99], "Si74": [2.71, 0.14, 5.75], "Si82": [4.93, 0.75, 0.48], "Si93": [4.99, 6.85, 4.6], "Si97": [2.33, 2.25, 0.86], "Si102": [5.3, 4.12, 4.07], "Si104": [-0.36, 0.85, 10.66], "Si106": [3.76, 1.59, 3.16], "F109": [4.33, 12.05, 10.18]}}], "notes_on_the_results": {"warnings": ["HSE06 often shares a hole between two O in silica, as at five of our six sites of Al there, where spin resonance finds it on one."]}}